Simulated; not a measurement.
{"formula": "NiP2O7", "space_group": "P2_1", "property": "lattice thermal conductivity", "of": {"temperature_K": 300}, "method": {"name": "the phonons' Boltzmann equation with three-phonon, four-phonon and isotope scattering, and wave-like tunnelling between branches, on forces from r²SCAN+U", "program": "The DFT code, phono3py 4.13 and FourPhonon 1.3, with our own scripts for the force constants", "known_error": "In our test of r²SCAN near 300 K on 44 crystals that are bonded in three dimensions, it lay typically 13% above single crystals' measured values and 50% above polycrystals', and one in ten was off by a factor of 2."}, "notes": ["The crystal is taken as perfectly ordered, and any mixing of its elements on one kind of site, as in a solid solution, would usually lower the conductivity, and greatly if their masses differ widely.", "The conductivity is a mean over directions, for the perfect lattice as it is at 0 K, whether or not that survives to this temperature.", "The force constants were fitted to the forces in 142 randomly displaced supercells, with Born charges found by perturbation theory with r²SCAN+U.", "The strongest bonds set the cubic forces' share, which says little of a loosely held atom.", "The carriers' medians are weighted by the heat that each mode carries, and that of the free path needn't be the product of the other two. These medians follow whichever modes still carry the heat, so more scattering can raise them.", "Branches are counted from the lowest at each wavevector.", "The phonons' mesh has 315 wavevectors, and a listed mode's share of the heat is that of all its equivalent wavevectors together. The modes nearest Γ also stand for the longer waves that the mesh misses, so their shares, and those of the lowest frequencies, depend on the mesh. The four-phonon rates are sampled at random, so the lifetime and share of a mode that is scattered mostly that way can be far off.", "Tunnelling between branches is in the conductivity, and is left out of the shares of the heat and of the medians.", "An element's sites are numbered in the order in which the structure lists them.", "Wavevectors q are in the reciprocal axes of the conventional cell.", "The remaining notes are on the crystal's structure and ground state.", "In a compound of low-spin Fe, Co or Ni without moments, the gap in r²SCAN+U can be too wide as well as too narrow."], "caution": "The crystal's structure or ground state is in some doubt; see the notes after the results.", "structure": {"cell": {"a": 4.621, "b": 7.582, "c": 6.729, "beta": 105.83}, "sites": [["Ni", "2a", 0.2213, 0, 0.2282], ["P", "2a", 0.2255, 0.7323, 0.6005], ["P", "2a", 0.3892, 0.3213, 0.008], ["O", "2a", -0.0584, 0.6932, 0.6678], ["O", "2a", 0.1497, 0.4623, 0.9625], ["O", "2a", 0.1103, 0.8353, 0.4013], ["O", "2a", 0.2825, 0.1308, 0.0108], ["O", "2a", 0.4238, 0.8679, 0.7619], ["O", "2a", 0.4122, 0.5672, 0.5885], ["O", "2a", 0.4019, 0.8119, 0.1335]], "relaxed_in": "r²SCAN+U (U = 2.4 eV on Ni)", "starting_structure": "a calculated one from the Alexandria database"}, "values": {"conductivity_W_per_m_K": 4.7, "conductivity_by_axis_W_per_m_K": {"a": 6.6, "b": 3.9, "c": 4.2}, "principal_conductivities_W_per_m_K": [3.6, 3.9, 6.7], "isotopically_pure_conductivity_W_per_m_K": 4.7, "conductivity_in_100_nm_grains_W_per_m_K": 3.6, "conductivity_by_axis_within_one_100_nm_grain_W_per_m_K": {"a": 5.2, "b": 2.9, "c": 3.3}, "frequency_below_which_heat_is_carried_in_100_nm_grains_cm-1": {"50%": 107, "90%": 313}, "percent_of_heat_by_the_lowest_three_branches_in_100_nm_grains": 53, "lattice_thermal_diffusivity_mm2_per_s": 2.1, "isochoric_heat_capacity_MJ_per_m3_K": 2.26, "heat_carriers": {"median_free_path_nm": 18, "median_speed_km_per_s": 3.3, "median_lifetime_ps": 4.8, "percent_of_heat_capacity_that_carries_half_the_heat": 1.2}, "frequency_below_which_heat_is_carried_cm-1": {"50%": 83, "90%": 282}, "percent_of_heat_by_frequency_cm-1": {"0 to 50": 19, "50 to 100": 39, "100 to 150": 18, "150 to 200": 9, "200 to 250": 3, "250 to 300": 3, "300 to 350": 3, "350 to 400": 2, "over 400": 4}, "percent_of_heat_by_branch": {"1": 19, "2": 23, "3": 21, "4": 4, "5": 6, "6": 5, "7 to 60": 22}, "modes_that_carry_the_most_heat": [{"branch": 3, "at": "q = (1/9, 0, 0)", "equivalent_wavevectors": 2, "frequency_cm-1": 59, "speed_km_per_s": 7.2, "lifetime_ps": 22, "percent_of_heat": 5.5}, {"branch": 2, "at": "q = (0, 1/5, 0)", "equivalent_wavevectors": 2, "frequency_cm-1": 47, "speed_km_per_s": 5.2, "lifetime_ps": 26, "percent_of_heat": 3.9}, {"branch": 2, "at": "q = (1/9, 1/5, 0)", "equivalent_wavevectors": 4, "frequency_cm-1": 50, "speed_km_per_s": 4.8, "lifetime_ps": 15, "percent_of_heat": 3.1}, {"branch": 1, "at": "q = (0, 0, 1/7)", "equivalent_wavevectors": 2, "frequency_cm-1": 27, "speed_km_per_s": 3.8, "lifetime_ps": 42, "percent_of_heat": 2.6}, {"branch": 3, "at": "q = (0, 0, 1/7)", "equivalent_wavevectors": 2, "frequency_cm-1": 46, "speed_km_per_s": 6.2, "lifetime_ps": 15, "percent_of_heat": 2.4}, {"branch": 3, "at": "q = (0, 1/5, 0)", "equivalent_wavevectors": 2, "frequency_cm-1": 53, "speed_km_per_s": 5.2, "lifetime_ps": 13, "percent_of_heat": 2.0}, {"branch": 2, "at": "q = (1/9, 1/5, −1/7)", "equivalent_wavevectors": 4, "frequency_cm-1": 50, "speed_km_per_s": 3.9, "lifetime_ps": 15, "percent_of_heat": 1.8}, {"branch": 2, "at": "q = (1/9, 0, −1/7)", "equivalent_wavevectors": 2, "frequency_cm-1": 50, "speed_km_per_s": 5.0, "lifetime_ps": 14, "percent_of_heat": 1.7}], "heat_capacity_weighted_anharmonic_linewidth_percent_of_frequency": 1.5, "cubic_forces_at_classical_thermal_displacements_percent_of_harmonic": 13, "four_phonon_percent_of_heat_carrying_phonons_scattering": 24, "tunnelling_percent_of_conductivity": 8}, "ground_state": {"method": "r²SCAN+U", "program": "dft", "energy_above_hull_meV_per_atom": 193, "magnetic_order": "none"}, "notes_on_the_results": {"notes": ["The direction of the lowest principal value lies 11° from the normal to a and b.", "The conductivity would be 41% higher without four-phonon scattering, and 2% lower in the relaxation-time approximation.", "Our own correction for the longest sound waves, which phono3py's mesh samples poorly, gives 14% of the conductivity.", "The grains' walls are taken to scatter every phonon. The conductivity in grains includes 0.37 W/(m K) of tunnelling, which was calculated again with the walls' scattering added to the modes' widths. The values by axis within one grain include tunnelling.", "Tunnelling isn't calculated again for the mean values without four-phonon scattering and with one isotope of each element, but is held at 0.37 W/(m K).", "By the fitted force constants, the lowest optical mode at Γ is 86 cm⁻¹, with 77% of its kinetic energy on O (19% on O7 and 14% on O3) and 17% on P; and the lowest mode of the waves that double the cell, at q = (0, 1/2, 0), is 65 cm⁻¹, with 71% of its kinetic energy on O (18% on O7 and 12% on O2), 16% on P and 13% on Ni. A mode can be low because its atoms are heavy, so these shares needn't show which atom is held most loosely.", "A separate calculation of its harmonic spectrum, by frozen waves, found no imaginary mode at its own wavevectors.", "The remaining notes are on the crystal's structure and ground state.", "The crystal's relaxation moved far from the starting structure."]}, "run_times": {"this_property": ["Drawing of randomly displaced supercells: 4 s on 4 vCPUs (Intel Xeon).", "r²SCAN+U single point, 146 runs: from 6 s (60 atoms, 12 k-points) to 86 s (100 atoms, 12 k-points) on 16 vCPUs, summing to 47 min.", "r²SCAN+U DFPT permittivity and Born charges with their ground state (20 atoms, 96 k-points, further k-points of its own for the field's response): 3.0 min on 16 vCPUs (Intel Xeon).", "phono3py and FourPhonon, phonon Boltzmann transport with three-phonon scattering and randomly sampled four-phonon processes, after a fit of force constants to given forces (20 atoms, 315 three-phonon q-points): 15 min on 16 vCPUs (AMD EPYC).", "Together these used 17 vCPU-hours."]}}